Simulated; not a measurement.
{"formula": "ZnIn4P4S", "space_group": "R3m", "property": "Raman spectrum", "method": {"name": "harmonic modes at Γ, from force constants by displacements in r²SCAN+rVV10, and Born charges and Raman tensors by perturbation theory in r²SCAN, with Placzek's formula for a powder's areas at 532 nm and 300 K, off resonance", "program": "The DFT code, with our own scripts for the modes, their symmetries and their areas", "known_error": "In our tests on 40 insulators, half of 110 measured Raman lines were met within 1.4%, and nine in ten within 7%; the line of largest area was the one that is measured strongest in 8 of 10 crystals (whose spectra we took from memory), and no efficiency was set against a measured one."}, "notes": ["Strongest means of largest area. Widths aren't calculated, and a narrow line may stand taller.", "Only a few kinds of bond are examined in naming a mode's motion, so it may also stretch others.", "Polar modes are given at their transverse frequencies, with only the Raman area that is scattered within about 15 cm⁻¹ of those. Their longitudinal and oblique waves scatter at other frequencies, and are left out of the lines, the total and the shares."], "caution": "Some of these results are doubtful; see the notes after them.", "structure": {"cell": {"a": 4.113, "c": 50.026}, "sites": [["Zn", "3a", 0, 0, 0], ["In", "3a", 0, 0, 0.2001], ["In", "3a", 0, 0, 0.3966], ["In", "3a", 0, 0, 0.6015], ["In", "3a", 0, 0, 0.7983], ["P", "3a", 0, 0, 0.0461], ["P", "3a", 0, 0, 0.2513], ["P", "3a", 0, 0, 0.4478], ["P", "3a", 0, 0, 0.8495], ["S", "3a", 0, 0, 0.6516]], "relaxed_in": "r²SCAN+rVV10", "starting_structure": "a calculated one, made by putting other elements into a structure from the Materials Project or the Crystallography Open Database and relaxing it with the learned potential PET-OMat"}, "values": {"lines_allowed_by_symmetry": 18, "strongest_line_cm-1": 329, "strongest_line_percent_of_area": 22, "strongest_line_efficiency_1e-9_per_cm_per_sr": 850, "total_efficiency_1e-9_per_cm_per_sr": 3900, "lines": [{"frequency_cm-1": 38, "symmetry": "E", "area_percent_of_strongest": null, "kinetic_energy_and_motion": "In 75%, P 18%"}, {"frequency_cm-1": 41, "symmetry": "E", "area_percent_of_strongest": null, "kinetic_energy_and_motion": "In 67%, P 16%"}, {"frequency_cm-1": 52, "symmetry": "E", "area_percent_of_strongest": "<1", "kinetic_energy_and_motion": "In 80%, P 17%"}, {"frequency_cm-1": 57, "symmetry": "E", "area_percent_of_strongest": 17, "kinetic_energy_and_motion": "Zn 47%, In 35%"}, {"frequency_cm-1": 96, "symmetry": "A1", "area_percent_of_strongest": 45, "kinetic_energy_and_motion": "In 82%"}, {"frequency_cm-1": 104, "symmetry": "A1", "area_percent_of_strongest": 5, "kinetic_energy_and_motion": "In 63%, Zn 19%"}, {"frequency_cm-1": 156, "symmetry": "A1", "area_percent_of_strongest": 14, "kinetic_energy_and_motion": "In 93%"}, {"frequency_cm-1": 172, "symmetry": "A1", "area_percent_of_strongest": 47, "kinetic_energy_and_motion": "Zn 49%, In 43%"}, {"frequency_cm-1": 182, "symmetry": "E", "area_percent_of_strongest": 46, "kinetic_energy_and_motion": "S 77%, Zn 22%"}, {"frequency_cm-1": 294, "symmetry": "A1", "area_percent_of_strongest": 15, "kinetic_energy_and_motion": "P 46%, S 31%, In 19%"}, {"frequency_cm-1": 314, "symmetry": "E", "area_percent_of_strongest": 45, "kinetic_energy_and_motion": "P 79%, In 20%"}, {"frequency_cm-1": 317, "symmetry": "E", "area_percent_of_strongest": 6, "kinetic_energy_and_motion": "P 81%, In 19%"}, {"frequency_cm-1": 320, "symmetry": "E", "area_percent_of_strongest": 11, "kinetic_energy_and_motion": "P 82%, In 18%"}, {"frequency_cm-1": 321, "symmetry": "E", "area_percent_of_strongest": 2, "kinetic_energy_and_motion": "P 82%, In 18%"}, {"frequency_cm-1": 329, "symmetry": "A1", "area_percent_of_strongest": 100, "kinetic_energy_and_motion": "P 60%, S 33%"}, {"frequency_cm-1": 334, "symmetry": "A1", "area_percent_of_strongest": 35, "kinetic_energy_and_motion": "P 85%"}, {"frequency_cm-1": 336, "symmetry": "A1", "area_percent_of_strongest": 58, "kinetic_energy_and_motion": "P 73%, In 16%"}, {"frequency_cm-1": 363, "symmetry": "A1", "area_percent_of_strongest": 8, "kinetic_energy_and_motion": "P 81%; stretches Zn–P"}], "optical_modes_by_where_symmetry_allows_them": {"Raman and infrared": "9A1 + 9E"}, "mean_electronic_permittivity": 8.71}, "ground_state": {"method": "r²SCAN+rVV10", "program": "dft", "energy_above_hull_meV_per_atom": 38, "magnetic_order": "none"}, "notes_on_the_results": {"notes": ["Its lines under 50 cm⁻¹ aren't counted among the strongest, in the shares or in the efficiencies. They lie close to the laser's own line, and their areas go nearly as the inverse square of an unsure frequency. As calculated, and in percent of the strongest line above 50 cm⁻¹, those areas are 1 at 38 and 12 at 41 cm⁻¹.", "In the vibration at 329 cm⁻¹, with the largest move of an atom taken as 0.1 Å, the first-order changes of length include +0.03 Å for Zn–S (2.49 Å long), −0.08 Å for In–S (2.51 Å long) and −0.03 to +0.12 Å for In–P (2.52 to 2.56 Å long, and changing most at 2.56).", "For the three strongest lines above 50 cm⁻¹, the sites with at least 15% of the kinetic energy are: P2 (55%) and S (33%) in the A1 line at 329 cm⁻¹; P3 (48%) and P2 (19%) in the A1 line at 336 cm⁻¹; Zn (49%) and In2 (29%) in the A1 line at 172 cm⁻¹. An element's sites are numbered in the structure's order.", "With a least direct gap of only 0.98 eV in r²SCAN+rVV10, the Raman strengths are rough, and in our test a gap of 1.2 eV gave ZnO the wrong strongest line. They grow fast as a gap narrows, so any error in the gap shows in them, and a laser of 2.33 eV that is near the real gap, or above it, gives other strengths, by resonance.", "A separate calculation of its harmonic spectrum, by frozen waves, found no imaginary mode at its own wavevectors.", "The remaining notes are on the crystal's structure and ground state.", "At its size, the gap in r²SCAN+rVV10 is typically 20 to 40% too narrow, by our tests, and can be under half the real one."]}, "run_times": {"this_property": ["r²SCAN+rVV10 finite-difference Γ-point phonons with their ground state (10 atoms, 121 k-points): 70 s on 16 vCPUs (AMD EPYC).", "r²SCAN DFPT permittivity and Born charges with their ground state (10 atoms, 121 k-points, 289-point k-mesh for the density and further k-points of its own for the field's response): 49 s on 16 vCPUs (AMD EPYC).", "r²SCAN DFPT Raman tensors and χ⁽²⁾ with their ground state (10 atoms, 49 k-points, 784-point k-mesh for the density and further k-points of its own for the field's response): 15 min on 16 vCPUs (AMD EPYC).", "Together these used 4.6 vCPU-hours."]}}